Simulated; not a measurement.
{"formula": "Gd2Ag2SeS3", "space_group": "Cm", "property": "Bader charges", "method": {"name": "r²SCAN, with Bader's analysis of the density", "program": "our DFT code", "known_error": "In our tests on over 100 crystals, our DFT code's and VASP's mean charges of an element differed by 0.01 e in the median, and by about 0.3 e at most, in perchlorates, where our DFT code's match a calculation with all the electrons."}, "notes": ["A Bader charge is not an oxidation state: in a salt it's usually smaller, and in an alloy it also counts how the atoms share the space.", "Our own script averages the atoms' charges, and gives any maximum of the density on a bond between two like atoms of a non-metal or metalloid to those atoms.", "The remaining notes are on the crystal's structure and ground state.", "The gap in r²SCAN is typically 20 to 30% too narrow, by our tests.", "r²SCAN can choose the wrong magnetic order, or give one to a crystal that really has none."], "values": {"mean_charges_e": {"Ag": 0.34, "Gd": 1.93, "Se": -1.06, "S": -1.16}, "mean_basin_volumes_Å3": {"Ag": 20.7, "Gd": 16.7, "Se": 29.6, "S": 26.8}}, "structure": {"cell": {"a": 9.518, "b": 9.276, "c": 4.189, "beta": 90.95}, "sites": [["Ag", "4b", 0, 0.2504, 0], ["Gd", "2a", 0.2549, 0, 0.2551], ["Gd", "2a", 0.7401, 0, 0.7887], ["Se", "2a", 0.9508, 0, 0.2967], ["S", "2a", 0.5471, 0, 0.2756], ["S", "4b", 0.2483, 0.1999, 0.7597]], "relaxed_in": "r²SCAN", "starting_structure": "a calculated one from the Open Quantum Materials Database"}, "ground_state": {"method": "r²SCAN", "program": "our DFT code", "energy_above_hull_meV_per_atom": 24, "magnetic_order": "antiferromagnetic"}, "run_times": {"this_property": ["Our DFT code, r²SCAN single point with Bader charges (16 atoms, 96 k-points, spin-polarised): 2.2 min on 16 vCPUs (Intel Xeon)."]}}